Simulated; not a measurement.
{"formula": "GaAl3As4", "space_group": "P-43m", "property": "Seebeck coefficient against doping and temperature", "of": {"carriers": "electrons"}, "method": {"name": "Boltzmann equation at a constant relaxation time, on HSE06's bands with spin–orbit coupling, as our own script fitted them to its levels and r²SCAN's", "program": "The DFT code and BoltzTraP2 26.3.1"}, "notes": ["BoltzTraP2 interpolated the bands from 137 k-points that symmetry leaves distinct, and misses further points near the edges by about 1 meV.", "Each mass is that of one parabolic band with as many electrons and the same conductivity or Seebeck coefficient.", "While one sign of carrier conducts, the coefficient depends on how the relaxation time changes with energy, and not on its length. The second set of values has scattering in proportion to the density of states, which in doped crystals missed measurements by more, nearly always falling short, and sometimes had the wrong sign.", "Doping only moves the Fermi level in the static crystal's bands, which is crude at 10²¹ per cm³. Phonon drag and polarons are left out, and whether the crystal can be so doped or so heated isn't calculated.", "The remaining notes are on the crystal's structure and ground state.", "The gap in r²SCAN is typically 20 to 30% too narrow, by our tests."], "caution": "Some of these results are doubtful; see the notes after them.", "values": {"net_doping_per_cm3": [1e+18, 1e+19, 1e+20, 1e+21], "seebeck_coefficient_microvolt_per_K": {"300 K": [-268, -118, -91, -32], "600 K": [-435, -263, -161, -65], "900 K": [-560, -371, -218, -96]}, "seebeck_coefficient_with_scattering_by_density_of_states_microvolt_per_K": {"300 K": [-212, -50, 16, -14], "600 K": [-310, -125, -3, -29], "900 K": [-392, -201, -51, -41]}, "conductivity_over_relaxation_time_1e18_per_ohm_m_s": {"300 K": [0.16, 1.5, 8.8, 67], "600 K": [0.12, 1.1, 8.4, 66], "900 K": [0.094, 0.91, 7.9, 65]}, "undoped_seebeck_coefficient_microvolt_per_K": {"900 K": -371}, "undoped_seebeck_coefficient_with_scattering_by_density_of_states_microvolt_per_K": {"900 K": -903}, "undoped_conductivity_over_relaxation_time_1e18_per_ohm_m_s": {"900 K": 7.5e-05}, "undoped_carriers_of_each_sign_per_cm3": {"900 K": 540000000000000.0}, "fermi_level_above_the_conduction_band_bottom_eV": {"300 K": [-0.01, 0.08, 0.22, 0.49], "600 K": [-0.1, 0.03, 0.19, 0.48], "900 K": [-0.25, -0.06, 0.14, 0.46]}, "conductivity_mass_in_electron_masses": {"300 K": [0.17, 0.19, 0.32, 0.42], "600 K": [0.23, 0.25, 0.33, 0.43], "900 K": [0.3, 0.31, 0.35, 0.43]}, "seebeck_mass_in_electron_masses": {"300 K": [0.17, 0.21, 0.7, 1.1], "600 K": [0.32, 0.38, 0.73, 1.1], "900 K": [0.56, 0.6, 0.81, 1.1]}, "highest_power_factor_over_relaxation_time_1e10_W_per_m_K2_s": {"300 K": 8.7, "600 K": 29, "900 K": 60}, "doping_at_that_power_factor_per_cm3": {"300 K": 3e+20, "600 K": 5e+20, "900 K": 1e+21}, "seebeck_coefficient_at_that_power_factor_microvolt_per_K": {"300 K": -66, "600 K": -94, "900 K": -96}, "with_a_coefficient_of_at_least_100_microvolt_per_K": {"highest_power_factor_over_relaxation_time_1e10_W_per_m_K2_s": {"300 K": 5.6, "600 K": 29, "900 K": 60}, "doping_at_that_power_factor_per_cm3": {"300 K": 6e+19, "600 K": 4e+20, "900 K": 9e+20}, "seebeck_coefficient_at_that_power_factor_microvolt_per_K": {"300 K": -100, "600 K": -101, "900 K": -101}}, "gap_of_these_bands_eV": 1.79}, "structure": {"cell": {"a": 5.677}, "sites": [["Ga", "1a", 0, 0, 0], ["Al", "3c", 0, 0.5, 0.5], ["As", "4e", 0.2504, 0.2504, 0.2504]], "relaxed_in": "r²SCAN", "starting_structure": "an ordered model of a disordered alloy, made by putting other elements into a structure from the Materials Project or the Crystallography Open Database and relaxing it with the learned potential PET-OMat"}, "ground_state": {"method": "r²SCAN", "program": "dft", "energy_above_hull_meV_per_atom": 3, "magnetic_order": "none"}, "notes_on_the_results": {"notes": ["The bands are r²SCAN's, corrected by a fit to HSE06's own levels at 44 k-points. Near the edges the fit misses a point that is left out of it by about 4 meV, on average.", "The bands have a gap of 1.79 eV, against a gap of 1.42 eV in r²SCAN with spin–orbit coupling.", "Within 0.3 eV of their bottom, the conduction bands have minima at R (one valley), at Γ (one valley, 0.17 eV higher) and at Γ (one valley, shared by 3 bands, 0.20 eV higher). Valleys with a barrier of under 15 meV between them count as one.", "The undoped values hang on the gap, and the coefficient above all on the assumption that electrons and holes have the same relaxation time. At 900 K they hold only for a perfect crystal, since a real one's defects can outnumber so few carriers. At 900 K the coefficient can be tens of μV/K off, since the sums count no state over 18 kT from the Fermi level. At 300 and 600 K the gap is too wide for the sums to give them.", "The highest power factor is sought among the dopings of 10¹⁷ to 10²¹ per cm³ that give the coefficient the carriers' own sign, and leave the Fermi level within 0.5 eV of the gap. At 900 K it is still rising at one of those limits. At 300, 600 and 900 K its coefficient is under 100 μV/K in size, so the carriers' own conduction of heat would leave a poor thermoelectric."], "on_the_method": {"known_error": "In our only tests with gaps over 1 eV in r²SCAN, on three oxides and TiCoSb, whose gaps reach 2.2 eV, it fell short of all 14 measured coefficients, typically by a third."}}, "run_times": {"this_property": ["r²SCAN+SOC single point with band energies, 4 runs (8 atoms, 54 k-points): from 12 s (bands at 4 k-points) to 21 s (bands at 19 k-points) on 4 vCPUs (AMD EPYC), summing to 61 s.", "r²SCAN+SOC single point with band energies, 2 runs (8 atoms, 54 k-points): 18 s (bands at 69 k-points) and 18 s (bands at 75 k-points) on 16 vCPUs (AMD EPYC).", "Gaussian-process model of a hybrid's correction to the bands, 3 runs: 1 to 2 s each on 4 vCPUs, summing to 5 s.", "HSE06+SOC single point with band energies, 2 runs (8 atoms, 3×3×3 k-mesh, light settings): 2.9 min (bands at 22 k-points) and 3.0 min (bands at 18 k-points) on 16 vCPUs (AMD EPYC).", "BoltzTraP2, band interpolation and Boltzmann transport (8 atoms, 28 bands, 137 irreducible k-points): 15 s on 4 vCPUs (AMD EPYC).", "BoltzTraP2, band interpolation and search for valleys (8 atoms, 28 bands, 137 irreducible k-points): 14 s on 4 vCPUs (AMD EPYC).", "Together these used 1.8 vCPU-hours."]}}